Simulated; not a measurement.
{"formula": "Mg3SbN", "space_group": "Pm-3m", "property": "surface energy and band edges", "of": {"face": "(2 1 0)", "termination": "half a plane of MgSb, with Mg2N at 0.97 Å beneath it as cut"}, "method": {"name": "r²SCAN on a slab, with HSE06 for the band edges that are marked so", "program": "dft", "known_error": "In our tests on ten faces, ionisation energies were on average 0.4 eV off in HSE06 and 0.8 in r²SCAN, and up to 1.1 and 1.7 too low (MgO), and seven faces' affinities 0.3 and 0.4 eV off on average, and up to 0.9 and 1.2; the surface energy is untested."}, "notes": ["The cut leaves half of one plane on each side, and a face that ends in a whole plane can have very different values.", "The cut breaks 23.7 Mg–Sb (3.07 Å) and 7.1 Mg–N (2.17 Å) bonds per nm², for the two new faces together.", "The slab is bare and stoichiometric. A learned potential (PET-OMat) chose its cut and starting positions, from which r²SCAN relaxed it, with its middle held. A reconstruction may have been missed.", "The remaining notes are on the crystal's structure and ground state.", "The gap in r²SCAN is typically 20 to 30% too narrow, by our tests.", "With spin–orbit coupling a gap in r²SCAN is usually too narrow, so it needn't be nearer the real one than the gap without."], "structure": {"cell": {"a": 4.344}, "sites": [["Mg", "3c", 0, 0.5, 0.5], ["Sb", "1a", 0, 0, 0], ["N", "1b", 0.5, 0.5, 0.5]], "relaxed_in": "r²SCAN", "starting_structure": "a calculated one from the Materials Project", "slab": {"atoms": 90, "thickness_A": 17.5, "surface_cell": {"a": 8.69, "b": 9.71, "gamma": 90.0}}}, "values": {"surface_energy_J_per_m2": 1.13, "ionisation_energy_eV": 4.45, "electron_affinity_eV": 3.23, "ionisation_energy_hse06_eV": 4.63, "electron_affinity_hse06_eV": 3.22, "gap_at_face_eV": 1.22, "tensile_surface_stress_averaged_over_directions_N_per_m": 0.5, "outer_atoms_move_out_from_slab_middle_A": {"Mg": -0.34, "Sb": 0.08}}, "ground_state": {"method": "r²SCAN", "program": "dft", "energy_above_hull_meV_per_atom": 0, "magnetic_order": "none"}, "notes_on_the_results": {"notes": ["The values leave out spin–orbit coupling, which takes the crystal's gap from 1.22 to 1.08 eV, and can move both band edges."]}, "run_times": {"this_property": ["The learned potential PET-OMat, first guess at the structure, which DFT may not use (5 atoms): 9 s on 4 vCPUs (AMD EPYC).", "The learned potential PET-OMat, screening and relaxations of candidate slabs, 3 runs (at most 128 atoms): from 34 s (1 face) to 77 s (7 faces) on 16 vCPUs (Intel Xeon), summing to 2.6 min.", "r²SCAN single point, 5 runs: from 4 s (5 atoms, 150 k-points) to 47 s (40 atoms, 8 k-points, cell with vacuum) on 4 vCPUs (Intel Xeon), summing to 2.2 min.", "r²SCAN single point, 6 runs (cell with vacuum): from 26 s (70 atoms, 12 k-points) to 84 s (60 atoms, 28 k-points) on 16 vCPUs, summing to 4.4 min.", "r²SCAN single point, 4 runs: from 8 s (10 atoms, 96 k-points) to 46 s (50 atoms, 12 k-points, cell with vacuum) on 4 vCPUs (Intel Xeon), summing to 75 s.", "r²SCAN single point (60 atoms, 9 k-points, cell with vacuum): 22 s on 16 vCPUs (AMD EPYC).", "r²SCAN relaxation in a fixed cell, 2 runs (cell with vacuum, 6 steps): 1.8 min (60 atoms, 4 k-points) and 1.9 min (50 atoms, 6 k-points) on 4 vCPUs (Intel Xeon).", "r²SCAN relaxation in a fixed cell, 4 runs (cell with vacuum): from 30 s (40 atoms, 8 k-points, 5 steps) to 73 s (90 atoms, 4 k-points, 6 steps) on 16 vCPUs (Intel Xeon), summing to 3.4 min.", "r²SCAN single point with band energies, 3 runs (cell with vacuum): from 78 s (70 atoms, 12 k-points, bands at 16 k-points) to 4.3 min (90 atoms, 9 k-points, bands at 14 k-points) on 16 vCPUs (Intel Xeon), summing to 9.8 min.", "r²SCAN single point with band energies, 2 runs (5 atoms, bands at 1 k-point): 5 s (256 k-points) and 6 s (5×5×5 k-mesh) on 4 vCPUs (Intel Xeon).", "HSE06 single point with band energies (5 atoms, 256 k-points, bands at 3 k-points): 14 s on 16 vCPUs (AMD EPYC).", "HSE06 single point, 3 runs (cell with vacuum): from 1.7 min (50 atoms, 4 k-points) to 2.6 min (60 atoms, 4 k-points) on 16 vCPUs (Intel Xeon), summing to 6.6 min.", "Together these used 7.8 vCPU-hours.", "These runs were for 4 cuts of its faces together."]}}